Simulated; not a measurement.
{"formula": "Cs3Mo6O2(PO4)2(P2O7)4", "space_group": "P-1", "property": "relaxed structure and formation energy", "method": {"name": "r²SCAN+U (U = 2.7 eV on Mo)", "program": "dft", "known_error": "On oxides and halides with a U in our tests, it missed measured formation enthalpies by 0.03 eV per atom and volumes by 1% on average. Its competing phases and elements may have used any of our builds. Put on one zero, their energies agreed within 0.13 meV per atom in nine of ten, but about one magnetic run in fifty ended in another state."}, "notes": ["The hull is built from a list of measured and predicted phases of these elements, in the same method. Most of those were relaxed by a learned potential and then loosely by DFT, which in a few left the potential's cell as it was.", "The energies of the metals with a U, and of O₂, F₂ and Cl₂, each have a shift that is fitted to measured formation enthalpies.", "The states at the Fermi level are averaged over about 0.1 eV.", "A label such as Cs1 counts that element's sites, in the structure's order.", "The formation energy is relative to bcc Cs, Mo's fitted energy, black P (measured enthalpies usually start from red P or else from white P, which lies higher) and O₂'s fitted energy.", "Our list of phases has no other structure of this formula, so none was compared.", "r²SCAN+U can choose the wrong magnetic order, or give one to a crystal that really has none."], "caution": "Some of these results are doubtful; see the notes after them.", "values": {"formation_energy_eV_per_atom": -2.401, "energy_above_hull_meV_per_atom": 0, "band_gap_eV": 0.0, "states_at_fermi_level_per_eV_per_atom": 0.07, "unenhanced_sommerfeld_coefficient_mJ_per_K2_per_mol_of_atoms": 0.15, "density_g_per_cm3": 3.69, "volume_Å3_per_atom": 14.94, "magnetic_order": "ferromagnetic", "kind_of_order_is_decided_in_this_method": false, "net_moment_μB_per_formula_unit": 13.0, "dimensions_of_bonding": 3, "is_polar": false, "nearest_neighbours_Å": {"P–O": 1.5, "Mo–O": 1.85, "Cs–O": 2.97}, "neighbours": {"Cs1": "12 O at 2.97 to 3.58 Å [2 more O at 3.85 Å]", "Cs2": "13 O at 3.17 to 3.95 Å [3 more O at 4.31 to 4.40 Å]", "Mo1 and Mo2": "6 O at 1.85 to 2.08 Å [MoO₆ octahedron, uneven bonds, angles 82 to 97°]", "Mo3": "6 O at 2.03 to 2.11 Å [MoO₆ octahedron, angles 86 to 96°]", "P1, P2, P3, P4 and P5": "4 O at 1.50 to 1.62 Å", "O1, O2, O8, O9, O11, O13, O14, O16 and O17": "1 P at 1.51 to 1.53 Å, 1 Mo at 2.03 to 2.08 Å (P–O–Mo 127 to 153°) and 1 Cs at 3.21 to 3.58 Å", "O3 and O19": "1 P at 1.50 to 1.54 Å, 1 Mo at 2.04 to 2.11 Å (P–O–Mo 138 to 143°) and 2 Cs at 3.17 to 3.64 Å", "O4, O7 and O10": "1 P at 1.50 to 1.54 Å and 1 Mo at 1.99 to 2.07 Å (P–O–Mo 137 to 171°)", "O5 and O18": "1 P at 1.51 to 1.53 Å, 1 Mo at 2.08 to 2.10 Å (P–O–Mo 140 to 153°) and 1 Cs at 2.97 to 3.18 Å", "O6": "2 Mo at 1.85 and 1.87 Å (152° apart) and 1 Cs at 3.29 Å", "O12": "2 P at 1.61 and 1.62 Å (130° apart) and 1 Cs at 3.46 Å", "O15": "2 P at 1.60 and 1.62 Å (123° apart) and 1 Cs at 3.95 Å"}, "shortest_distances_of_other_pairs_Å": {"Mo–Mo": 3.61, "Cs–P": 3.73}, "lowest_mixture_of_other_formulas": [{"formula": "CsMoP2O7", "space_group": "P2_1/c", "share_of_atoms": 0.579, "formation_energy_eV_per_atom": -2.481, "structure_is_from": "the Materials Project"}, {"formula": "Mo2O(PO4)(P2O7)", "space_group": "P2_1/c", "share_of_atoms": 0.298, "formation_energy_eV_per_atom": -2.306, "structure_is_from": "the Materials Project"}, {"formula": "MoO(PO4)", "space_group": "P4/n", "share_of_atoms": 0.123, "formation_energy_eV_per_atom": -2.251, "structure_is_from": "the Materials Project"}], "energy_above_that_mixture_meV_per_atom": -1}, "measured": ["Measured at an unlisted temperature: a = 6.437 Å, b = 9.511 Å, c = 14.232 Å, α = 90.04°, β = 91.15° and γ = 105.92° (Lii and Wang, Journal of Solid State Chemistry 77, 117, 1988; COD 1530283). The relaxed volume is 1.6% larger. In the measured cell, the relaxed fractional coordinates put every atom within 0.07 Å of its measured place.", "Measured: volume 14.70 Å³/atom (diffraction)."], "structure": {"cell": {"a": 6.473, "b": 9.554, "c": 14.324, "alpha": 89.86, "beta": 91.44, "gamma": 105.96}, "sites": [["Cs", "1a", 0, 0, 0], ["Cs", "2i", 0.0381, 0.3752, 0.2842], ["Mo", "2i", 0.2648, 0.3351, 0.6126], ["Mo", "2i", 0.2832, 0.3697, 0.8639], ["Mo", "2i", 0.3794, 0.0407, 0.2499], ["P", "2i", 0.157, 0.0461, 0.7467], ["P", "2i", 0.2598, 0.7171, 0.1129], ["P", "2i", 0.286, 0.7648, 0.4105], ["P", "2i", 0.4883, 0.7195, 0.9388], ["P", "2i", 0.4945, 0.7032, 0.5753], ["O", "2i", 0.0237, 0.6326, 0.1033], ["O", "2i", 0.0539, 0.674, 0.4127], ["O", "2i", 0.071, 0.0558, 0.2447], ["O", "2i", 0.175, 0.128, 0.6535], ["O", "2i", 0.2129, 0.1489, 0.8313], ["O", "2i", 0.2572, 0.3947, 0.7352], ["O", "2i", 0.2888, 0.8509, 0.1716], ["O", "2i", 0.2952, 0.2848, 0.4753], ["O", "2i", 0.3021, 0.9436, 0.7474], ["O", "2i", 0.3224, 0.9144, 0.3685], ["O", "2i", 0.3354, 0.3178, 0.0019], ["O", "2i", 0.3362, 0.7743, 0.0101], ["O", "2i", 0.3472, 0.5491, 0.573], ["O", "2i", 0.3456, 0.5921, 0.8853], ["O", "2i", 0.3667, 0.7983, 0.5181], ["O", "2i", 0.3914, 0.6145, 0.1439], ["O", "2i", 0.4172, 0.6699, 0.3697], ["O", "2i", 0.4191, 0.1505, 0.1218], ["O", "2i", 0.4653, 0.237, 0.3268]], "relaxed_in": "r²SCAN+U (U = 2.7 eV on Mo)", "before_relaxation": {"source": "a measured one from the Crystallography Open Database", "space_group": "P-1", "cell": {"a": 6.437, "b": 9.511, "c": 14.232, "alpha": 90.04, "beta": 91.15, "gamma": 105.92}, "sites": [["Cs", "1a", 0, 0, 0], ["Cs", "2i", 0.0419, 0.3736, 0.2834], ["Mo", "2i", 0.2643, 0.3368, 0.6132], ["Mo", "2i", 0.2871, 0.3696, 0.8636], ["Mo", "2i", 0.3804, 0.0402, 0.2495], ["P", "2i", 0.158, 0.047, 0.7474], ["P", "2i", 0.259, 0.7174, 0.113], ["P", "2i", 0.286, 0.7642, 0.4108], ["P", "2i", 0.49, 0.7198, 0.9399], ["P", "2i", 0.494, 0.7044, 0.5752], ["O", "2i", 0.025, 0.638, 0.102], ["O", "2i", 0.054, 0.675, 0.412], ["O", "2i", 0.075, 0.055, 0.242], ["O", "2i", 0.174, 0.127, 0.656], ["O", "2i", 0.212, 0.15, 0.834], ["O", "2i", 0.261, 0.392, 0.735], ["O", "2i", 0.296, 0.852, 0.171], ["O", "2i", 0.297, 0.282, 0.476], ["O", "2i", 0.305, 0.945, 0.75], ["O", "2i", 0.324, 0.911, 0.367], ["O", "2i", 0.327, 0.314, 0.001], ["O", "2i", 0.335, 0.774, 0.011], ["O", "2i", 0.342, 0.552, 0.576], ["O", "2i", 0.346, 0.588, 0.889], ["O", "2i", 0.36, 0.798, 0.521], ["O", "2i", 0.392, 0.615, 0.145], ["O", "2i", 0.419, 0.665, 0.372], ["O", "2i", 0.423, 0.155, 0.123], ["O", "2i", 0.464, 0.234, 0.327]]}}, "notes_on_the_results": {"notes": ["DFT reaches this structure both by itself and after a learned potential has taken the relaxation's first steps. No distortion of lower symmetry was looked for, except any that an order of spins or orbitals brings, so the crystal may be unstable against one.", "Through their 6 O, Mo1 and Mo2 each share corners with 1 Mo (Mo–O–Mo 152°) and 5 P. Through its 6 O, Mo3 shares corners with 6 P. Through its 4 O, P1 shares corners with 4 Mo. Through their 4 O, P2 to P5 each share corners with 3 Mo and 1 P (P–O–P 123 to 130°). That count leaves out Cs.", "The relaxed crystal is itself among the listed phases, one from the Materials Project, and the Materials Project or the COD lists a sample in its space group.", "The magnetic order is undecided, since the lowest states are too close to rank with confidence.", "Occupations of the d shells' natural orbitals, out of 1 for each spin, with U = 2.7 eV on Mo: Mo1, majority 0.96, 0.86, 0.42, 0.35, 0.30 and minority 0.32, 0.28, 0.19, 0.15, 0.14; Mo2, majority 0.97, 0.92, 0.51, 0.33, 0.29 and minority 0.30, 0.27, 0.16, 0.14, 0.12; Mo3, majority 0.98 × 2, 0.70, 0.30, 0.27 and minority 0.27, 0.24, 0.13, 0.10 × 2.", "The electrons with a U may settle in several states, and this is the lowest that a search found in this cell.", "Its Fermi level lies about 0.2 eV below a gap of about 0.6 eV, with 1 hole between them for every 57 atoms.", "The crystal comes out as a metal with its U, which suits insulators: a U favours moments, and an order of charges or orbitals that would open a gap can be missed."]}, "run_times": {"relaxation_and_ground_state": ["The learned potential PET-MAD, first guess at the structure, which DFT may not use (57 atoms): 51 s on 4 vCPUs (AMD EPYC).", "r²SCAN+U single point, 60 runs: from 11 s (57 atoms, 8 k-points, spin-polarised, light settings) to 5.8 min (57 atoms, 120 k-points, spin-polarised) on 16 vCPUs, summing to 74 min.", "r²SCAN+U search for the lowest filling of the orbitals, 3 runs (57 atoms, 6 k-points, spin-polarised, light settings): 32 s to 6.7 min each on 16 vCPUs (AMD EPYC), summing to 13 min.", "r²SCAN+U relaxation, 7 runs (spin-polarised): from 97 s (57 atoms, 24 k-points, 7 steps) to 8.8 min (114 atoms, 36 k-points, 8 steps) on 16 vCPUs (AMD EPYC), summing to 36 min.", "r²SCAN+U single point with band energies, 2 runs (57 atoms, 120 k-points, spin-polarised): 3.1 min (bands at 53 k-points) and 5.5 min (bands at 184 k-points) on 16 vCPUs (AMD EPYC).", "Together these used 35 vCPU-hours."]}}